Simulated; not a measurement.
{"property": "XPS core-level shifts at a defect", "host": "α-quartz SiO₂", "formula": "SiO2", "space_group": "P3_221", "defect": "B on a site of Si next to an interstitial Na", "symbol": "B_Si–Na_i(0)", "charge": 0, "series": ["Core-level shifts of Na in α-quartz SiO₂", "Core-level shifts of B in α-quartz SiO₂", "Core-level shifts of the host's atoms around a guest on a site of Si next to an interstitial Na in α-quartz SiO₂"], "method": "Every value is calculated by DFT, and not measured, in the plane-wave PAW program VASP 6.6.1. The cell has 144 sites, on a lattice from r²SCAN in our DFT code, with one mean-value k-point, a cutoff of 410 eV, a finer grid for the density than usual and the PAW files B_GW, Na_pv, O and Si_GW. The start is the lowest state of this charge in an earlier search of many sites, shapes and spins, in r²SCAN and HSE06. Its relaxation is in the meta-GGA r²SCAN, as a closed shell. That state's bonds, charges and core levels are used to choose at most three atoms, within 5.5 Å of the defect. On that structure, r²SCAN, the screened hybrid HSE06 and the GGA PBEsol give each one's binding energy as the difference of two total energies (ΔSCF), without and with a whole core hole. Its electron leaves the cell, the valence electrons relax, and the atoms and the other core electrons are held. The hole has no spin, and there is no spin–orbit coupling. Such an energy holds a constant of the PAW file, so only its shift is given, from a reference in the same supercell. Our own code aligns each cell with the perfect one by its far atoms' core levels, and takes out the potential of a charged defect's images, as Kumagai and Oba's point charges (Phys. Rev. B 89, 195205) in the crystal's calculated static permittivity. Bader charges are from critic2, with the smooth valence density summed in the whole density's basins, so they can differ from all-electron ones. The warm-ups start from neutral atoms' density, which in a charged cell draws a harmless warning from VASP's mixer (BRMIX).", "definitions": "A positive shift is to a higher binding energy. It's that between two peaks of one sample, with one Fermi level, in the limit of few defects. A defect that moves the Fermi level also moves all the peaks together, which isn't counted. A charged defect's own potential is counted, with no screening by free carriers or by a nearby defect of the other sign. The initial-state part is from the Kohn–Sham core level in the ground state, and the screening part is the rest, which is negative where the electrons screen the hole better than at the reference. The final state is the one that an SCF with a closed shell reached, and there are no satellites, widths or intensities. Few atoms lie beside a dilute defect, so a shift doesn't show that its peak could be seen. A small v is a vacancy.", "lab_check": "This method missed its lab check, whose mark was a mean miss of 25%. On 36 shifts of a host's atom with one or two known bonds changed, r²SCAN's mean miss was 0.63 eV, or 56% of the measured shifts' mean size (59% in HSE06 and 52% in PBEsol). Of the 34 that were measured at 0.3 eV or more, it gave 33 the right sign and 1 almost no shift, but it gave the smaller shift of Si–H in silicon the wrong sign. All are lines of O, C, Si, Ge or As, so no metal's line was checked, and none was measured at a lone defect in a bulk crystal. They are of the same bond at a surface, at an interface or in a film, where its strain, screening and charge differ. Our shift was too large in 13 of the 14 where our defect was charged (mostly O–H), and too small in 15 of the 22 where it was neutral. On 6 shifts between two forms of a guest, mostly in heavily doped or implanted samples, r²SCAN's mean miss was 2.55 eV (89%), with every sign right. Most of that miss is from two shifts in SiO₂ between forms of opposite charge, which it made about 2.5 times too large.", "known_error": "In our tests in r²SCAN, a cell about twice as large moved 35 shifts at 16 charged defects by a mean 0.02 eV (1.5% of their mean size) and at most 0.08, and 12 shifts at 6 neutral ones by a mean 0.04 eV (6%) and at most 0.15, at a deep defect in silicon. A cutoff of 600 eV with harder PAW files for the light elements moved 20 shifts by a mean 0.01 eV (0.7%). Like atoms' core levels in the perfect cells differ by up to 0.04 eV, and mostly by under 0.01, so a shift of under 0.1 eV means little. Searching 61 defects again, with three times the random moves, found a lower state at 7 of their 183 stable charges (4%).", "notes": ["In our test on one pair of gas molecules, the frozen core of this PAW file for B made the B 1s shift 7% larger than all-electron ΔSCF's in PySCF."], "lines": [{"line": "Na 1s", "atom": "Na1", "which": "the defect's own Na", "neighbours_in_r²SCAN": "6 O at 2.14 to 2.54 Å and 1 B at 2.64 Å", "Bader_charge_in_r²SCAN_e": 0.87, "against": "the line of Na_i(+1) in the same crystal", "shift_eV": {"r²SCAN": -1.4, "HSE06": -1.41, "PBEsol": -1.36}, "agreement_between_methods": "The three methods agree on the sign. They span 0.05 eV, or 4% of their mean size.", "parts_in_r²SCAN_eV": {"initial_state": -1.36, "screening": -0.04}, "alignment_and_images_included_in_r²SCAN_eV": -0.8, "reference_sites_in_r²SCAN": [{"neighbours": "6 O at 2.17 to 2.47 Å and 2 Si at 2.80 to 2.81 Å", "Bader_charge_e": 0.87}]}, {"line": "B 1s", "atom": "B2", "which": "the defect's own B", "neighbours_in_r²SCAN": "4 O at 1.43 to 1.52 Å", "Bader_charge_in_r²SCAN_e": 2.44, "against": "the line of B_Si(-1) in the same crystal", "shift_eV": {"r²SCAN": 1.15, "HSE06": 1.16, "PBEsol": 1.13}, "agreement_between_methods": "The three methods agree on the sign. They span 0.03 eV, or 3% of their mean size.", "parts_in_r²SCAN_eV": {"initial_state": 1.18, "screening": -0.03}, "alignment_and_images_included_in_r²SCAN_eV": 0.79, "reference_sites_in_r²SCAN": [{"neighbours": "4 O at 1.47 to 1.48 Å", "Bader_charge_e": 2.45}]}, {"line": "O 1s", "atom": "O5", "which": "the O whose bonds the defect changes most, or one of several such, which is on or near a site of its own, 1.5 Å from the nearest part of the defect", "neighbours_in_r²SCAN": "1 B at 1.51 Å, 1 Si at 1.60 Å and 1 Na at 2.20 Å", "Bader_charge_in_r²SCAN_e": -1.62, "against": "the line of O in the perfect crystal", "shift_eV": {"r²SCAN": -0.87, "HSE06": -0.88, "PBEsol": -0.81}, "agreement_between_methods": "The three methods agree on the sign. They span 0.07 eV, or 8% of their mean size.", "parts_in_r²SCAN_eV": {"initial_state": -0.73, "screening": -0.14}, "alignment_and_images_included_in_r²SCAN_eV": -0.01, "reference_sites_in_r²SCAN": [{"neighbours": "2 Si at 1.61 to 1.62 Å", "Bader_charge_e": -1.63}]}], "structure_in_r²SCAN": {"shape": "One Na lies between the sites, with 6 O at 2.14 to 2.54 Å and 1 B at 2.64 Å. One B lies on a 4-fold site of Si, with 4 O at 1.43 to 1.52 Å. Those two atoms are 2.64 Å apart.", "largest_force_eV_per_Å": 0.03, "triplet_above_the_closed_shell_at_this_structure_and_k_point_eV": 6.58, "nearest_and_most_shifted_atoms": {"columns": "atom, x, y and z (Å from the defect's middle), Bader charge (e), and initial-state shift (eV; B 1s, Na 1s, O 1s and Si 2p) from its own site in the perfect crystal, or for one of the defect's own atoms from its reference", "rows": ["Na1 -1.260 -0.065 0.390 +0.87 -1.36", "B2 1.260 0.065 -0.389 +2.44 +1.18", "O3 2.100 0.505 -1.457 -1.62 -1.09", "O4 1.985 -0.501 0.728 -1.62 -1.02", "O5 0.270 -0.945 -0.922 -1.62 -0.73", "O6 0.432 1.223 0.144 -1.62 -0.72", "O7 -3.283 -0.839 0.833 -1.64 +0.65", "O8 -1.217 -1.808 2.050 -1.64 +0.48", "O9 -2.992 0.624 -1.272 -1.64 +0.59", "O10 -1.051 1.618 2.278 -1.64 +0.30", "Si11 2.464 1.910 -2.108 +3.26 -0.48", "Si12 -2.690 -2.211 1.492 +3.25 +0.37", "Si13 2.397 -1.904 1.355 +3.26 -0.38", "Si14 0.145 2.265 1.325 +3.25 -0.08", "Si15 0.084 -2.093 -2.029 +3.26 -0.25", "Si16 -4.136 -0.056 -0.322 +3.25 +0.48"]}, "references": {"B_Si(-1)": "One B lies on a 4-fold site of Si, with 4 O at 1.47 to 1.48 Å.", "Na_i(+1)": "One Na lies between the sites, with 6 O at 2.17 to 2.47 Å and 2 Si at 2.80 to 2.81 Å."}, "primitive_cell_Å": ["4.9192 0.0000 0.0000", "-2.4596 4.2602 0.0000", "0.0000 0.0000 5.4160"], "supercell_matrix": [[-2, 1, 0], [-2, -3, 0], [2, 1, 2]], "nearest_image_Å": 13}, "run_times": ["r²SCAN relaxation in VASP, with core levels and a triplet's single point, 3 runs (144 to 145 atoms): 633 to 805 s each on 16 vCPUs (AMD EPYC).", "r²SCAN relaxation of the perfect cell in VASP, with core levels (144 atoms): 308 s on 16 vCPUs (AMD EPYC).", "r²SCAN single point in VASP, and its Bader charges in critic2, 4 runs (144 to 145 atoms): 257 to 548 s each on 16 vCPUs (AMD EPYC).", "r²SCAN single points without a core hole and with each, in VASP, from a semilocal warm-up, 4 runs (144 to 145 atoms): 286 to 897 s each on 16 vCPUs (AMD EPYC).", "HSE06 single point without a core hole, in VASP, from a semilocal warm-up, 4 runs (144 to 145 atoms): 593 to 747 s each on 16 vCPUs (AMD EPYC, Intel Xeon).", "HSE06 single point with a core hole, in VASP, from a semilocal warm-up, 6 runs (144 to 145 atoms): 591 to 871 s each on 16 vCPUs (AMD EPYC, Intel Xeon).", "PBEsol single points without a core hole and with each, in VASP, from a semilocal warm-up, 4 runs (144 to 145 atoms): 150 to 363 s each on 16 vCPUs (AMD EPYC).", "PBEsol single point without a core hole, in VASP, from a semilocal warm-up (144 atoms): 79 s on 16 vCPUs (Intel Xeon)."]}